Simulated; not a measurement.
{"formula": "Sr3Au4As2", "space_group": "C2/m", "property": "orbital make-up of the electronic states", "method": {"name": "r²SCAN+rVV10, with Löwdin's projections of the states", "program": "our DFT code", "known_error": "In our tests on 61 crystals, our DFT code and VASP agreed within 0.05 eV on a centre and 1 point on a share nine times in ten, but another choice of orbitals often changes a share by 10 to 60% of itself, and typically moves a centre by 0.1 eV, or by 0.3 for an early metal's d and 0.7 for a metal's p."}, "notes": ["Our DFT code projects the states on free atoms' orbitals, made orthogonal by Löwdin's method, and our own script averages over energy, so counts and shares are approximate.", "A shell's centre is the mean energy of the middle 80% of its filled states, over all its element's atoms, and its marks are the means around their 10% and 90% points. Its count includes its share of the bonds, so a formally empty shell has one too.", "Energies are from the Fermi level, and states are counted down to −12 eV, or −17 for As 4s and As 4p. A shell may have gaps between its marks, so its centre is a mean and needn't be a level. Weight in a distant band can pull a mark far out, and the centre too.", "Densities of states are of both spins, and are converged to about 5%, except beside narrow peaks and in dips. Those at the Fermi level are averaged over about 0.1 eV, so beside a steep edge they take in its tail.", "The rest of the states lies in shells that aren't named, such as most elements' outer s, or in no orbital, as between the atoms. Most metals' empty p shells aren't projected on, so their neighbours' counts and shares take in part of that weight.", "The empty d shell of Sr is projected on for the shares, and not for the counts.", "The d shell of Sr is wide enough to take in part of the neighbours' states, so its weight at the Fermi level can be too high.", "These states are calculated without spin–orbit coupling, which would split Au 5d."], "values": {"filled_shells": {"Au 5d": {"electrons_per_atom": 9.8, "centre_eV": -4.51, "lower_mark_eV": -5.6, "upper_mark_eV": -3.1}, "As 4s": {"electrons_per_atom": 1.8, "centre_eV": -10.85, "lower_mark_eV": -11.5, "upper_mark_eV": -4.9}, "As 4p": {"electrons_per_atom": 4.4, "centre_eV": -2.69, "lower_mark_eV": -5.8, "upper_mark_eV": -0.7}}, "states_at_the_fermi_level_per_eV_per_atom": 0.19, "mean_states_per_eV_per_atom_in_ranges_from_the_fermi_level": {"−1.5 to 0 eV": 0.49, "−0.3 to 0 eV": 0.25, "0 to 0.3 eV": 0.17, "0 to 1.5 eV": 0.26}, "shares_at_the_fermi_level_percent": {"As 4p": 31, "Sr 4d": 27, "Au 5d": 15, "As 4s": 2, "the rest": 25}, "states_at_the_fermi_level_per_eV_per_atom_of_its_element": {"Sr 4d": 0.15, "Au 5d": 0.061, "As 4s": 0.017, "As 4p": 0.26}}, "structure": {"cell": {"a": 11.4, "b": 4.518, "c": 8.96, "beta": 107.21}, "sites": [["Sr", "2a", 0, 0, 0], ["Sr", "4i", 0.3337, 0, 0.3379], ["Au", "4i", 0.0538, 0, 0.381], ["Au", "4i", 0.2799, 0, 0.9352], ["As", "4i", 0.393, 0, 0.7209]], "relaxed_in": "r²SCAN+rVV10", "starting_structure": "a calculated one from the Alexandria database"}, "ground_state": {"method": "r²SCAN+rVV10", "program": "our DFT code", "energy_above_hull_meV_per_atom": 25, "magnetic_order": "none"}, "notes_on_the_results": {"notes": ["Within 1.5 eV of the Fermi level the density of states, per eV and atom and averaged over about 0.1 eV, is highest (0.77) at −1.05 eV. It stays above half of that from −1.83 to −0.73 eV, which reaches beyond those 1.5 eV. Within 1.5 eV of the Fermi level it is lowest (0.16) at +0.30 eV."]}, "run_times": {"this_property": ["Our DFT code, r²SCAN+rVV10 single point with density of states, 2 runs (9 atoms, 324 k-points, 2,048-point k-mesh for the density of states): 46 to 51 s each on 16 vCPUs (AMD EPYC).", "Of these, the runs added for the analysis of the shells (methods run: r²SCAN+rVV10) used 14 vCPU-minutes.", "Of these, the runs added for the analysis of the Fermi level (methods run: r²SCAN+rVV10) used 12 vCPU-minutes.", "A calculation may also rest on runs that weren't added for it."]}}